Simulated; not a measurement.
{"step": "CHCHC* → CHC* + CH*", "face": "Ni₂Al₃(10-11)", "about": "Part of a network of reactions for the thermal atomic layer deposition of Ni2Al3 on itself. The slab was cut from the crystal at rev-vdW-DF2's lattice (a = 4.023, c = 4.895 Å), and is 8.5 Å thick, with its lowest 56% of atoms held and Al outermost. In rev-vdW-DF2 it had the lowest surface energy of 27 endings of 9 low-index faces that aren't polar, each in its smallest cell, at chemical potentials midway between those of the film's equilibria with its two neighbouring solids. In rev-vdW-DF2's tests of this slab with Cl, CO and an adatom, a finer k-mesh than the energies' moved an energy of adsorption by up to 0.01 eV (0.9%), a wider cell (where the site was the same) by 0.01 eV (0.9%), and more held layers by 0.04 eV (2.9%), where the percentages are of those energies' mean size.", "method": "Plane-wave PAW DFT in our DFT code. rev-vdW-DF2 made the structures and vibrations, from starts that learned potentials proposed, and r²SCAN+rVV10, optB88-vdW and RPBE are single points on those structures. optB88-vdW is close kin to rev-vdW-DF2, so their agreement shows little, and RPBE has no dispersion, so it binds large fragments too weakly. A star marks what is adsorbed. Each fragment is alone in its cell on a clean face, where a film that grows is crowded and rough. Energies are electronic, with no zero-point energy unless they say so. The slab is Al60Ni30, with its lowest 50 atoms held, in a cell of 1.21 nm² by 25 Å, with a dipole correction. Its k-mesh is 2×2 shifted for structures and 3×3 for energies, which are extrapolated from a Gaussian smearing of 0.2 eV. Each energy had a search for lower electronic states. rev-vdW-DF2's also tested for a magnet, and the other methods have spin only where it found one. Wavenumbers are with the slab held still, so by the reduced mass the stretch of a bond to one of its atoms is too low, by up to about half where that atom is much the lighter. Reactants and products are each at their lowest found, and apart, from runs that aren't among those timed here. Atoms count as bonded within 1.22 times the sum of their covalent radii plus 0.1 Å, and hollows of different stacking aren't told apart.", "search": "The learned potential PET-MAD began 18 scans and 40 guesses with the bonds half made, and refined the lowest, which it also tried at 24 other places. Another learned potential climbed from 32 copies of the lowest tops. DFT tried 2 of the lowest paths, and a lower one may exist. Moves between sites and conformers are taken to be faster than the step. One calculator jumped between all these structures, which is the likely cause of any warning on its trajectory's energy.", "known_errors": ["Against 15 barriers of small molecules on Ru, Rh, Ir and NiAl, derived from measurements (three are those of functionals that match molecular beams, one of them RPBE), the mean absolute error was 0.41 eV (46% of the mean size) in rev-vdW-DF2, 0.50 (55%) in r²SCAN+rVV10, 0.35 (39%) in optB88-vdW and 0.16 (18%) in RPBE. On average rev-vdW-DF2 put the 7 from the gas 0.56 eV (77%) too low, the 5 splittings on the surface 0.29 eV (31%) too low and the 3 recombinations 0.28 eV (22%) too high. In rev-vdW-DF2, 29 differences between them of over 0.2 eV (0.87 on average) were 58% off, and 86% had the right sign. So rev-vdW-DF2 missed our pass mark (0.2 eV and 25%, with differences under 50% off and 85% right in sign). RPBE met it. Trends between faces are barely tested. No measured case had a halogen, a precursor or a large ligand, or was on Mo or a silicide.", "A random 162 steps were searched again on PET-MAD alone, about three times as hard and from another seed. In rev-vdW-DF2 its top was over 0.1 eV lower (about 14% of a typical barrier) in 24, and that much higher in 11. Only 10 of the lower ones were converged saddles that lead to the products, and those were at most 0.5 eV lower.", "As a test of the program alone, VASP made r²SCAN+rVV10 single points on the same structures for 1099 steps of smaller fragments without spin. Its barriers differed from our DFT code's by a mean 0.004 eV (0.6% of their mean size), and by at most 0.03."], "outcome": "The top is a saddle that was converged on DFT's forces, with a negative curvature along its mode. DFT relaxations from its two sides gave the structures before and after it. Those could stop at 0.05 eV/Å, so either may be a shelf and no true minimum.", "top_above_the_reactants_eV": {"rev-vdW-DF2": 1.45, "r²SCAN+rVV10": 1.42, "optB88-vdW": 1.53, "RPBE": 1.61, "range": "0.19 eV, 13% of their mean size (0.11 eV without RPBE)"}, "reaction_energy_eV": {"rev-vdW-DF2": -0.34, "r²SCAN+rVV10": -0.52, "optB88-vdW": -0.36, "RPBE": -0.22, "range": "0.30 eV, 83% of their mean size (0.18 eV without RPBE)", "signs": "agree"}, "rates": {"about": "By transition-state theory, at kT/h over the highest in free energy of the top and the two sides, with no tunnelling, diffusion or count of equivalent paths. Where two fragments meet, a constant is per site, and is to be multiplied by both coverages. The adsorbate's atoms vibrate harmonically on a rigid slab, with imaginary modes and those under 50 cm⁻¹ raised to that, which understates the entropy of what is loosely bound.", "°C": [200, 300, 400], "forward": {"rev-vdW-DF2_zero_point_change_to_the_top_eV": -0.1, "rev-vdW-DF2_prefactor_over_the_top_at_300_°C_per_s": "4.4e+12", "log10_rate_constant_per_s": {"rev-vdW-DF2": [-1.8, 0.8, 2.6], "r²SCAN+rVV10": [-1.5, 1.0, 2.8], "optB88-vdW": [-2.6, 0.1, 2.0], "RPBE": [-3.5, -0.6, 1.4], "range": [2.0, 1.6, 1.4], "range_without_RPBE": [1.1, 0.9, 0.8]}}, "backward": {"rev-vdW-DF2_zero_point_change_to_the_top_eV": -0.01, "rev-vdW-DF2_prefactor_over_the_top_at_300_°C_per_s": "6.8e+12", "log10_rate_constant_per_s": {"rev-vdW-DF2": [-6.2, -2.8, -0.5], "r²SCAN+rVV10": [-7.8, -4.2, -1.6], "optB88-vdW": [-7.2, -3.6, -1.2], "RPBE": [-6.5, -3.1, -0.7], "range": [1.6, 1.4, 1.1], "range_without_RPBE": [1.6, 1.4, 1.1]}}}, "in_rev-vdW-DF2": {"apart": {"CHCHC*": "C to 4 Al; C to 1 Al (×2)", "CH*": "C to 4 Al", "CHC*": "C to 3 Al; C to 2 Al"}, "along_the_path": {"before": {"eV_against_the_top_on_the_structures_mesh": -0.1, "parting_C2–C4_Å": 1.62, "bonded": "C to 4 Al and 1 Ni; C to 2 Al; C to 4 Al"}, "top": {"eV_against_the_top_on_the_structures_mesh": 0.0, "parting_C2–C4_Å": 1.93, "bonded": "C to 4 Al and 1 Ni; C to 2 Al; C to 4 Al"}, "after": {"eV_against_the_top_on_the_structures_mesh": -1.25, "parting_C2–C4_Å": 3.19, "bonded": "C to 4 Al and 1 Ni; C to 2 Al; C to 4 Al"}}, "at_the_top": {"bonds_to_the_slab_Å": {"C1–Al(s)": [1.95, 2.13, 2.17, 2.46], "C1–Ni(s)": [2.12], "C2–Al(s)": [1.94, 2.42], "C4–Al(s)": [2.09, 2.13, 2.15, 2.34]}, "own_bonds_Å": {"C1–C2": 1.48, "C2–H3": 1.09, "C2–C4": 1.93, "C4–H5": 1.1}, "bader_charge_e": -4.1, "bader_charges_e": {"C1": -1.77, "C2": -0.62, "H3": 0.05, "C4": -1.79, "H5": 0.04}, "work_function_eV": {"clean": 3.87, "with_it": 3.79}, "d_band_centre_of_the_bonded_atoms_when_clean_eV": -2.25, "largest_move_of_a_slab_atom_Å": 0.49, "wavenumbers_cm-1": "274i 278 347 356 377 404 477 575 692 837 912 1054 1086 2953 3035", "structure_Å": "C1 0.00 0.00 0.80; C2 -1.23 0.27 1.58; H3 -1.25 0.15 2.67; C4 -2.83 -0.63 0.99; H5 -3.18 -0.74 2.03; Ni(s) -0.16 0.22 -1.30; Al(s) -1.19 -1.57 0.01; Al(s) -1.95 1.37 0.16; Al(s) 1.58 -0.95 0.16; Al(s) 0.94 1.82 0.10; Al(s) -4.43 0.38 -0.03; Al(s) -3.78 -2.21 0.01"}}, "run_times": ["a search for a fragment's poses with the learned potential PET-MAD (95 atoms): 682 s on 16 vCPUs (AMD EPYC).", "a search for a step's saddles with the learned potential PET-MAD (95 atoms): 447 s on 16 vCPUs (Intel Xeon).", "rev-vdW-DF2 search for a saddle and its ends in our DFT code, with the learned potential PET-MAD choosing the steps (95 atoms): 934 s on 16 vCPUs (Intel Xeon).", "rev-vdW-DF2 relaxation of a slab in our DFT code (90 atoms): 31 s on 16 vCPUs (AMD EPYC).", "rev-vdW-DF2 single point on a slab in our DFT code, with a search for lower electronic states, 3 runs (90 to 95 atoms): 43 to 650 s each on 16 vCPUs (Intel Xeon).", "r²SCAN+rVV10 single point on a slab in our DFT code, with a search for lower electronic states, 2 runs (90 to 95 atoms): 135 to 230 s each on 16 vCPUs (AMD EPYC, Intel Xeon).", "optB88-vdW single point on a slab in our DFT code, with a search for lower electronic states, 2 runs (90 to 95 atoms): 32 to 40 s each on 16 vCPUs (AMD EPYC).", "RPBE single point on a slab in our DFT code, with a search for lower electronic states, 2 runs (90 to 95 atoms): 42 to 68 s each on 16 vCPUs (AMD EPYC, Intel Xeon).", "searches for saddles and their ends with a learned potential, and not DFT (95 atoms): 15 s on one shared H100.", "rev-vdW-DF2 force constants of an adsorbate by finite differences in our DFT code (95 atoms): 435 s on 16 vCPUs (AMD EPYC)."]}